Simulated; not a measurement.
{"formula": "VCl5", "space_group": "P-1", "property": "electric field gradients and quadrupole couplings", "method": {"name": "r²SCAN+rVV10", "program": "dft", "known_error": "In our tests on 74 crystals, 83 quadrupole couplings of various elements lay typically 10% from the measured ones, and within 25% four times in five, though small ones can be far off."}, "notes": ["The gradients are for atoms at rest. Vzz is the tensor's principal value of largest size. A coupling is the size of eQVzz/h, for the isotope's tabulated quadrupole moment Q (Stone, IAEA, INDC(NDS)-0833, 2021). A site's number counts its element's sites in the structure's order."], "caution": "The crystal's structure or ground state is in some doubt; see the notes after the results.", "structure": {"cell": {"a": 5.955, "b": 6.464, "c": 8.776, "alpha": 108.9, "beta": 90.97, "gamma": 116.07}, "sites": [["V", "2i", 0.1074, 0.2239, 0.224], ["Cl", "2i", 0.0738, 0.8161, 0.5698], ["Cl", "2i", 0.1192, 0.6221, 0.8503], ["Cl", "2i", 0.2409, 0.1839, 0.956], ["Cl", "2i", 0.3043, 0.0117, 0.2485], ["Cl", "2i", 0.4436, 0.5756, 0.3306]], "relaxed_in": "r²SCAN+rVV10", "starting_structure": "a calculated one from the Materials Project"}, "values": {"sites": {"V": {"Vzz_1e21_V_per_m2": -4.57, "asymmetry": 0.53, "isotope": "51V", "quadrupole_coupling_size_MHz": 5.74, "highest_NQR_line_MHz": 1.19}, "Cl1": {"Vzz_1e21_V_per_m2": 9.83, "asymmetry": 0.75, "Vzz_axis": "towards a neighbouring V", "isotope": "35Cl", "quadrupole_coupling_size_MHz": 19.4, "highest_NQR_line_MHz": 10.6}, "Cl2": {"Vzz_1e21_V_per_m2": 9.37, "asymmetry": 0.05, "Vzz_axis": "at 13° to its shortest bond (to V)", "isotope": "35Cl", "quadrupole_coupling_size_MHz": 18.5, "highest_NQR_line_MHz": 9.26}, "Cl3": {"Vzz_1e21_V_per_m2": -16.2, "asymmetry": 0.32, "Vzz_axis": "at 90° to its shortest bond (to V)", "isotope": "35Cl", "quadrupole_coupling_size_MHz": 31.9, "highest_NQR_line_MHz": 16.2}, "Cl4": {"Vzz_1e21_V_per_m2": 9.94, "asymmetry": 0.02, "Vzz_axis": "towards a neighbouring V", "isotope": "35Cl", "quadrupole_coupling_size_MHz": 19.6, "highest_NQR_line_MHz": 9.82}, "Cl5": {"Vzz_1e21_V_per_m2": 9.7, "asymmetry": 0.73, "Vzz_axis": "towards a neighbouring V", "isotope": "35Cl", "quadrupole_coupling_size_MHz": 19.2, "highest_NQR_line_MHz": 10.4}}}, "ground_state": {"method": "r²SCAN+rVV10", "program": "dft", "energy_above_hull_meV_per_atom": 0, "magnetic_order": "none"}, "notes_on_the_results": {"notes": ["By Löwdin's projections, Cl1's p orbital along the axis of Vzz holds 1.62 electrons, and the two across it 1.79 each on average; Cl3's p orbital along the axis of Vzz holds 1.94 electrons, and the two across it 1.71 each on average; Cl4's p orbital along the axis of Vzz holds 1.65 electrons, and the two across it 1.81 each on average. These counts move charge from anions to cations, so they compare only between sites with like neighbours, and to about 0.03 electron. In our tests such counts followed large changes of a gradient, but not always those of about 10%.", "The remaining notes are on the crystal's structure and ground state.", "In our tests on crystals of molecules, so narrow a gap in r²SCAN+rVV10 was typically 25 to 40% narrower than HSE06's."]}, "run_times": {"this_property": ["r²SCAN+rVV10 single point with electric field gradients (12 atoms, 160 k-points): 11 s on 16 vCPUs (AMD EPYC).", "r²SCAN+rVV10 single point (12 atoms, 160 k-points): 14 s on 16 vCPUs (AMD EPYC).", "Together these used 6.7 vCPU-minutes."]}}